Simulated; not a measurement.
{"formula": "HfZr2C3", "space_group": "C2/m", "property": "electric field gradients and quadrupole couplings", "method": {"name": "r²SCAN", "program": "dft", "known_error": "In our tests on 74 crystals, 83 quadrupole couplings of various elements lay typically 10% from the measured ones, and within 25% four times in five, though small ones can be far off."}, "notes": ["The gradients are for atoms at rest. Vzz is the tensor's principal value of largest size. A coupling is the size of eQVzz/h, for the isotope's tabulated quadrupole moment Q (Stone, IAEA, INDC(NDS)-0833, 2021). A site's number counts its element's sites in the structure's order.", "Spin–orbit coupling is left out, which can move the gradients at and beside Hf. In our tests it moved some heavy elements' by next to nothing, and Bi's in Bi₂Se₃ by over half."], "caution": "Some of these results are doubtful; see the notes after them.", "structure": {"cell": {"a": 5.742, "b": 9.943, "c": 5.743, "beta": 109.49}, "sites": [["Hf", "4g", 0, 0.3333, 0], ["Zr", "2a", 0, 0, 0], ["Zr", "2d", 0, 0.5, 0.5], ["Zr", "4h", 0, 0.1666, 0.5], ["C", "4i", 0.2528, 0, 0.7525], ["C", "8j", 0.2499, 0.3323, 0.7526]], "relaxed_in": "r²SCAN", "starting_structure": "a calculated one from the Alexandria database"}, "values": {"sites": {"Hf": {"Vzz_1e21_V_per_m2": 0.14, "asymmetry": 0.01, "Vzz_axis": "at 40° to its shortest bond (to C)", "isotope": "177Hf", "quadrupole_coupling_size_MHz": 11.1, "highest_NQR_line_MHz": 2.38}, "Zr1": {"Vzz_1e21_V_per_m2": 0.15, "asymmetry": 0.58, "isotope": "91Zr", "quadrupole_coupling_size_MHz": 0.622, "highest_NQR_line_MHz": 0.176}, "Zr2": {"Vzz_1e21_V_per_m2": -0.64, "asymmetry": 0.06, "isotope": "91Zr", "quadrupole_coupling_size_MHz": 2.73, "highest_NQR_line_MHz": 0.818}, "Zr3": {"Vzz_1e21_V_per_m2": 0.38, "asymmetry": 0.37, "isotope": "91Zr", "quadrupole_coupling_size_MHz": 1.61, "highest_NQR_line_MHz": 0.471}, "C1": {"Vzz_1e21_V_per_m2": -0.02}, "C2": {"Vzz_1e21_V_per_m2": -0.01}}}, "ground_state": {"method": "r²SCAN", "program": "dft", "energy_above_hull_meV_per_atom": 3, "magnetic_order": "none"}, "notes_on_the_results": {"notes": ["At Hf, a coarser mesh of k-points changes the gradient by 18%.", "At Zr1, Zr2, Zr3, C1 and C2, a coarser mesh of k-points may change the gradient by up to a quarter, or by 0.04 × 10²¹ V/m² where it is small.", "At C1 the asymmetry comes out as 0.60. Only Vzz is given as a value, and it shows only that the gradient is near zero, since in a metal so small a one may be mostly the k-mesh's noise.", "At C2 the asymmetry comes out as 0.57. Only Vzz is given as a value, and it shows only that the gradient is near zero, since in a metal so small a one may be mostly the k-mesh's noise."]}, "run_times": {"this_property": ["r²SCAN single point with electric field gradients, 2 runs (12 atoms): 13 s (576 k-points) and 18 s (11×11×11 k-mesh) on 16 vCPUs (AMD EPYC)."]}}